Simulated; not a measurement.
{"formula": "LaY2Ag6", "space_group": "P6/mmm", "property": "orbital make-up of the electronic states", "method": {"name": "r²SCAN, with Löwdin's projections of the states", "program": "our DFT code", "known_error": "In our tests on 61 crystals, our DFT code and VASP agreed within 0.05 eV on a centre and 1 point on a share nine times in ten, but another choice of orbitals often changes a share by 10 to 60% of itself, and typically moves a centre by 0.1 eV, or by 0.3 for an early metal's d and 0.7 for a metal's p."}, "notes": ["Our DFT code projects the states on free atoms' orbitals, made orthogonal by Löwdin's method, and our own script averages over energy, so counts and shares are approximate.", "A shell's centre is the mean energy of the middle 80% of its filled states, over all its element's atoms, and its marks are the means around their 10% and 90% points. Its count includes its share of the bonds, so a formally empty shell has one too.", "Energies are from the Fermi level, and states are counted down to −12 eV, or −17 for La 5d and Y 4d. A shell may have gaps between its marks, so its centre is a mean and needn't be a level. Weight in a distant band can pull a mark far out, and the centre too.", "Densities of states are of both spins, and are converged to about 5%, except beside narrow peaks and in dips. Those at the Fermi level are averaged over about 0.1 eV, so beside a steep edge they take in its tail.", "The rest of the states lies in shells that aren't named, such as most elements' outer s, or in no orbital, as between the atoms. Most metals' empty p shells aren't projected on, so their neighbours' counts and shares take in part of that weight.", "The d shells of La and Y are wide enough to take in part of the neighbours' states, so their weight in the filled states and at the Fermi level can be too high.", "The f shell of La is empty in the free atom, so its count is mixed in from other states, and its weight in the filled states and at the Fermi level depends much on the projection."], "values": {"filled_shells": {"La 5d": {"electrons_per_atom": 2.4, "centre_eV": -2.13, "lower_mark_eV": -5.6, "upper_mark_eV": -0.2}, "La 4f": {"electrons_per_atom": 0.2, "centre_eV": -1.89, "lower_mark_eV": -5.5, "upper_mark_eV": -0.1}, "Y 4d": {"electrons_per_atom": 2.1, "centre_eV": -1.99, "lower_mark_eV": -5.5, "upper_mark_eV": -0.2}, "Ag 4d": {"electrons_per_atom": 9.8, "centre_eV": -5.06, "lower_mark_eV": -5.9, "upper_mark_eV": -4.1}}, "states_at_the_fermi_level_per_eV_per_atom": 0.75, "mean_states_per_eV_per_atom_in_ranges_from_the_fermi_level": {"−1.5 to 0 eV": 0.43, "−0.3 to 0 eV": 0.74, "0 to 0.3 eV": 0.69, "0 to 1.5 eV": 0.79}, "shares_at_the_fermi_level_percent": {"Y 4d": 38, "La 5d": 23, "Ag 4d": 4, "La 4f": 3, "the rest": 33}, "states_at_the_fermi_level_per_eV_per_atom_of_its_element": {"La 5d": 1.53, "La 4f": 0.18, "Y 4d": 1.27, "Ag 4d": 0.046}}, "structure": {"cell": {"a": 8.222, "c": 3.512}, "sites": [["La", "1a", 0, 0, 0], ["Y", "2c", "1/3", "2/3", 0], ["Ag", "6k", 0.3363, 0, 0.5]], "relaxed_in": "r²SCAN", "starting_structure": "a calculated one from the Alexandria database"}, "ground_state": {"method": "r²SCAN", "program": "our DFT code", "energy_above_hull_meV_per_atom": 53, "magnetic_order": "none"}, "notes_on_the_results": {"notes": ["Within 1.5 eV of the Fermi level the density of states, per eV and atom and averaged over about 0.1 eV, is highest (1.05) at +1.00 eV. Within 1.5 eV of the Fermi level it is lowest (0.28) at −1.35 eV."]}, "run_times": {"this_property": ["Our DFT code, r²SCAN single point with density of states (9 atoms, 250 k-points, 1,539-point k-mesh for the density of states): 47 s on 4 vCPUs (AMD EPYC)."]}}